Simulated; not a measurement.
{"formula": "La2Ni3GaSn4", "space_group": "P-4m2", "property": "plasma frequency and Fermi velocity", "method": {"name": "r²SCAN", "program": "The DFT code and BoltzTraP2 26.3.1", "known_error": "In our tests on 28 metals, its plasma frequencies missed the measured ones by 13% in the median and were mostly too high, most of all in the magnets Fe and FeSn, at 1.7 and 2.6 times the measured."}, "notes": ["BoltzTraP2 interpolated the bands from 252 irreducible k-points. The sums over the Fermi surface are at 300 K, without spin–orbit coupling. The plasma frequency is Drude's, unscreened. All electrons are taken to have one mean free path λ, which isn't calculated. Correlations that make electrons heavier are left out."], "structure": {"cell": {"a": 4.471, "c": 10.508}, "sites": [["La", "2g", 0, 0.5, 0.2503], ["Ni", "1a", 0, 0, 0], ["Ni", "2g", 0, 0.5, 0.6208], ["Ga", "1b", 0.5, 0.5, 0], ["Sn", "1c", 0.5, 0.5, 0.5], ["Sn", "1d", 0, 0, 0.5], ["Sn", "2g", 0, 0.5, 0.8595]], "relaxed_in": "r²SCAN", "starting_structure": "a calculated one from the Alexandria database"}, "values": {"plasma_frequency_eV": 4.1, "rms_fermi_velocity_1e5_m_per_s": 5.78, "resistivity_times_mean_free_path_1e-16_ohm_m2": 17.6, "lowest_plasma_frequency_eV": 2.56, "highest_plasma_frequency_eV": 4.69, "resistivity_times_mean_free_path_along_best_axis_1e-16_ohm_m2": 13.8, "resistivity_times_mean_free_path_along_worst_axis_1e-16_ohm_m2": 39.6}, "ground_state": {"method": "r²SCAN", "program": "dft", "energy_above_hull_meV_per_atom": 73, "magnetic_order": "none"}, "notes_on_the_results": {"notes": ["The plasma frequency is 4.69 eV in the ab plane and 2.56 along c, with a root mean square of 4.10. On their own k-mesh, these sums have 0.41 states per eV and atom at the Fermi level.", "The resistivity times λ is 13.8 × 10⁻¹⁶ Ω m² in the ab plane and 39.6 along c, with a harmonic mean of 17.6."]}, "run_times": {"this_property": ["r²SCAN single point with band energies (10 atoms, 256 k-points, bands at 50 k-points): 30 s on 4 vCPUs (AMD EPYC).", "r²SCAN single point with band energies, 4 runs (10 atoms, 256 k-points): from 17 s (bands at 105 k-points) to 40 s (bands at 320 k-points) on 16 vCPUs (AMD EPYC), summing to 1.8 min.", "BoltzTraP2, band interpolation and Boltzmann transport, 3 runs (10 atoms, 5 bands): from 4 s (50 irreducible k-points) to 4 s (252 irreducible k-points) on 4 vCPUs (AMD EPYC), summing to 12 s.", "Together these used 32 vCPU-minutes."]}}